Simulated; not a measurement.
{"formula": "Cs2NaNiF6", "space_group": "C2/m", "property": "magnetic ground state among collinear orders", "method": {"name": "r²SCAN+U (U = 2.4 eV on Ni)", "program": "dft", "known_error": "On oxides and halides with a U in our tests, it told rightly whether a magnet has a net moment or is an antiferromagnet in 158 of 184, missed measured ordered moments by 0.3 μB on average, and gave an order to 10 of 11 that really have none. Its competing phases and elements may have used any of our builds. Put on one zero, their energies agreed within 0.13 meV per atom in nine of ten, but about one magnetic run in fifty ended in another state."}, "notes": ["The moments are spins alone, and a site's is that within a sphere whose radius is about 0.4 of its atom's shortest bond.", "A label such as Ni1 counts that element's sites, in the structure's order.", "In our tests on five chlorides and bromides, the gap in r²SCAN with a U was up to 1.5 eV too narrow. We have tested no fluoride, whose gap may be several eV too narrow.", "With a U, an order of the d orbitals can distort a crystal far more than it really does."], "caution": "Some of these results are doubtful; see the notes after them.", "values": {"magnetic_order": "ferromagnetic", "kind_of_order_is_decided_in_this_method": false, "net_moment_μB_per_formula_unit": 1.0, "magnetisation_T": 0.07, "site_moments_μB": {"Ni1": 0.91, "Ni2": 0.9, "F4": 0.04, "F2": -0.05, "F3": 0.03, "F1": -0.05}, "list_of_orders": [{"order": "spins opposed in all of the Ni1–Ni2 pairs at 6.10 Å, half at 6.16 Å and half of the Ni1–Ni1 pairs at 6.17 Å", "energy_meV_per_magnetic_atom": -0.1}, {"order": "spins opposed in all of the Ni1–Ni2 pairs at 6.10 Å, all at 6.16 Å and none of the Ni1–Ni1 pairs at 6.17 Å", "energy_meV_per_magnetic_atom": -0.1}, {"order": "spins opposed in half of the Ni1–Ni2 pairs at 6.10 Å, half at 6.16 Å and half of the Ni1–Ni1 pairs at 6.17 Å", "energy_meV_per_magnetic_atom": -0.1}, {"order": "parallel spins", "energy_meV_per_magnetic_atom": 0}]}, "structure": {"cell": {"a": 10.641, "b": 6.251, "c": 10.625, "beta": 109.97}, "sites": [["Cs", "4i", 0.1226, 0, 0.3836], ["Cs", "4i", 0.2855, 0, 0.8485], ["Na", "4i", 0.3997, 0, 0.2111], ["Ni", "2a", 0, 0, 0], ["Ni", "2d", 0, 0.5, 0.5], ["F", "4i", 0.1723, 0, 0.1063], ["F", "4i", 0.4009, 0, 0.6067], ["F", "8j", 0.0412, 0.2219, 0.8925], ["F", "8j", 0.113, 0.2877, 0.6165]], "relaxed_in": "r²SCAN+U (U = 2.4 eV on Ni)", "starting_structure": "a calculated one from the Open Quantum Materials Database"}, "ground_state": {"method": "r²SCAN+U", "program": "dft", "energy_above_hull_meV_per_atom": 0}, "notes_on_the_results": {"notes": ["By their coarse meshes of k-points, the list's energies can be several meV off.", "The lowest orders that were compared lie within 1 meV per magnetic atom of each other, so in this method the crystal would order only below about 10 K, if at all, unless other pairs of spins couple more strongly.", "The crystal's relaxation began in space group R-3m with 20 atoms in the primitive cell, and didn't keep that symmetry.", "The magnetic order is undecided, since the lowest states are too close to rank with confidence. One of them has opposed spins and no net moment, and the values are for another.", "No state is clearly lower than this one, of those found from ten collinear starts. The list's distances and energies, per Ni, are from rougher runs with fewer k-points, on the structure relaxed from parallel spins. With the full k-points, and relaxed only where that promised a gain, the best other state lies 0.1 meV per Ni lower. That is so slight that parallel spins are shown by convention. The gap depends on the order: in r²SCAN+U and on the same k-points, another state, with opposed spins and no net moment, has a gap that is 0.07 eV wider. The list leaves out further states, from 0.0 up.", "The electrons with a U may settle in several states, and this is the lowest that a search found in this cell. The orbitals with a U have less symmetry than the starting structure, and the atoms were free to follow. With parallel spins, the high-spin state, with moments of up to 2.2 μB, lies 11 meV per atom higher."]}}